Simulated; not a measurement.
{"material": "amorphous Ga₃₀As₅S₆₅", "nominal_atomic_percent": {"As": 5.0, "Ga": 30.0, "S": 65.0}, "how_its_cells_were_made": "A learned potential (a NEP) cooled 6 melts of about 100 atoms (starting temperature 1200 K) at 0.7 K/ps, under 0.3 GPa, and another, PET-MAD, annealed them. VASP, in r²SCAN+rVV10 without spin, then relaxed each glass's atoms and volume at 0 K. The melts were cooled under a load, which was chosen to bring six trial glasses near their measured densities. So fast a quench leaves more disorder than a real glass has, and the composition may really crystallise or unmix.", "cell": "Number 3 of 6. One cell's values scatter about the glass's.", "atoms_in_the_cell": {"As": 5, "Ga": 29, "S": 63}, "structure": {"method": "A learned potential's quench, last relaxed in r²SCAN+rVV10 by our DFT code.", "cubic_cell_side_angstrom": 13.269, "positions_angstrom": {"As": [[1.96, 0.74, 3.06], [6.17, 1.31, 10.95], [0.69, 1.91, 12.32], [7.5, 6.48, 8.08], [3.53, 10.96, 2.11]], "Ga": [[8.94, 13.03, 10.35], [3.6, 8.06, 3.12], [8.53, 12.43, 0.35], [11.92, 6.18, 7.04], [9.03, 3.32, 8.96], [1.6, 5.98, 11.87], [9.82, 9.2, 12.92], [5.02, 0.23, 1.08], [11.67, 4.21, 3.6], [7.12, 7.49, 11.68], [2.18, 4.85, 8.39], [0.6, 11.03, 5.2], [1.52, 12.64, 10.07], [3.76, 3.43, 12.1], [12.1, 4.75, 10.29], [4.7, 7.94, 8.25], [7.66, 0.13, 3.86], [11.91, 1.22, 9.43], [10.36, 10.88, 2.9], [2.0, 7.62, 5.92], [11.63, 9.06, 6.24], [8.07, 11.0, 5.63], [2.66, 1.53, 8.15], [11.66, 12.05, 12.34], [3.9, 7.99, 13.06], [1.22, 3.88, 1.84], [10.57, 2.55, 5.71], [7.26, 3.86, 5.42], [2.94, 10.76, 7.85]], "S": [[9.42, 4.01, 2.6], [8.38, 8.87, 4.85], [12.21, 11.14, 6.63], [2.49, 7.13, 8.11], [4.1, 13.18, 3.22], [2.52, 9.86, 5.77], [7.21, 4.13, 7.74], [4.7, 11.45, 0.24], [8.86, 8.61, 11.01], [8.3, 10.97, 7.92], [0.25, 10.2, 3.16], [5.71, 3.89, 2.63], [12.66, 6.28, 11.79], [10.72, 7.86, 7.87], [6.03, 0.3, 8.77], [8.42, 1.97, 10.82], [9.97, 5.18, 9.64], [3.57, 1.76, 0.31], [6.27, 12.25, 5.14], [7.25, 0.69, 1.63], [2.08, 4.13, 10.55], [2.96, 7.63, 11.15], [11.9, 9.86, 12.52], [12.36, 11.71, 2.33], [8.37, 1.96, 5.22], [1.4, 10.56, 9.44], [9.79, 5.57, 0.23], [7.56, 11.9, 11.66], [7.99, 12.99, 8.18], [12.04, 2.05, 4.17], [5.05, 9.7, 3.24], [13.09, 7.38, 5.42], [2.36, 8.49, 1.31], [1.46, 0.0, 5.35], [6.65, 5.7, 2.49], [10.36, 1.82, 7.87], [10.59, 4.88, 5.61], [5.59, 3.5, 10.79], [2.74, 4.99, 0.38], [13.11, 4.61, 8.19], [0.61, 12.87, 12.21], [3.23, 3.39, 7.11], [9.62, 12.35, 4.47], [8.19, 5.31, 12.38], [13.07, 5.49, 2.49], [3.23, 6.42, 4.48], [11.07, 12.42, 10.04], [8.69, 10.38, 1.38], [3.14, 13.03, 6.59], [3.34, 0.74, 10.13], [2.33, 2.84, 3.57], [6.03, 8.07, 0.25], [13.12, 2.21, 1.03], [10.35, 8.9, 4.19], [4.96, 10.12, 8.5], [5.97, 7.02, 6.56], [0.48, 0.65, 8.36], [5.95, 6.65, 9.82], [8.34, 5.39, 3.69], [9.92, 7.3, 1.17], [11.91, 2.58, 11.23], [10.5, 0.2, 0.34], [5.19, 3.75, 4.61]]}}, "density": {"method": "The volume that VASP's r²SCAN+rVV10 gave after the learned potential's quench.", "known_error": "It was about 4% under the measured density in 32 chalcogenide glasses and films.", "g_per_cm3": 3.14}, "thermal_conductivity": {"method": "Calculated by the harmonic theory of Allen and Feldman, in r²SCAN+rVV10 without spin, by our plane-wave PAW DFT code. That relaxed the cell's atoms again at its volume, to 0.003 eV/Å, and found its force constants by perturbation theory, at 420 eV and Γ. They were interpolated to 4×4×4 wavevectors. The long-ranged forces of the Born charges are left out in this cell, where the filled and empty levels at that k-point, which may be a defect's, lie within 0.5 eV, and the levels there are smeared by 0.05 eV. A mode's diffusivity sums its couplings to the others by the heat flux, and we gave that sum's delta function a Gaussian's standard deviation of 0.62 meV, which is four spacings of the lower half of the modes. The modes have Bose–Einstein statistics, and the structure is frozen at every temperature. Anharmonicity, the long free paths of sound waves, any electrons' heat and a film's interfaces are left out.", "known_error": "It usually reads low, and it failed its check on changes. For about 35 chalcogenide glasses and films at room temperature, it gave a median of about 0.75 of the measured value, and 0.6 to 1.15 for eight in ten. Most bulk selenides read about 0.7, as did Ge₂Sb₂Te₅, the best-measured film, while one laboratory's films and two Te-rich glasses mostly read high. It followed the changes among bulk Ge–Ga–Se glasses, but among like tellurides it did worse than assuming none. Other temperatures are unchecked, and many such glasses soften or crystallise below 600 K.", "at_300_k_w_per_m_k": 0.249, "along_x_y_and_z_at_300_k_w_per_m_k": [0.263, 0.224, 0.26], "by_temperature_w_per_m_k": {"100 K": 0.202, "150 K": 0.226, "200 K": 0.238, "250 K": 0.245, "300 K": 0.249, "400 K": 0.253, "500 K": 0.255, "600 K": 0.256}}, "run_times": ["r²SCAN+rVV10 relaxation, perturbation theory and Allen–Feldman sums in our DFT code (97 atoms): 651 s on 16 vCPUs (AMD EPYC)."]}